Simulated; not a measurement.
{"formula": "YAgGe2S6", "space_group": "C2/c", "property": "relaxed structure and formation energy", "method": {"name": "r²SCAN", "program": "dft", "known_error": "On compounds other than oxides and halides in our tests, it missed measured formation enthalpies by 0.06 eV per atom and volumes by 1.6% on average. Its competing phases and elements may have used any of our builds. Put on one zero, their energies agreed within 0.13 meV per atom in nine of ten, but about one magnetic run in fifty ended in another state."}, "notes": ["A learned potential took the relaxation's first steps, and DFT finished it. No distortion of lower symmetry was looked for, except any that an order of spins or orbitals brings, so the crystal may be unstable against one.", "The hull is built from a list of measured and predicted phases of these elements, in the same method. Most of those were relaxed by a learned potential and then loosely by DFT, which in a few left the potential's cell as it was.", "In our tests the cohesive energies of 22 transition metals missed by 0.4 eV per atom on average, and a compound carries its elements' errors in proportion.", "A label such as S1 counts that element's sites, in the structure's order.", "Our list of phases has no other structure of this formula, so none was compared.", "r²SCAN puts Cu's and Ag's filled d levels too high, so such a compound's gap is typically 0.6 to 1.1 eV too narrow, and can close."], "values": {"formation_energy_eV_per_atom": -0.817, "energy_above_hull_meV_per_atom": 56, "cohesive_energy_eV_per_atom": 4.06, "band_gap_eV": 1.81, "gap_is_direct": false, "least_direct_gap_eV": 1.89, "density_g_per_cm3": 3.84, "volume_Å3_per_atom": 23.11, "magnetic_order": "none", "dimensions_of_bonding": 3, "is_polar": false, "nearest_neighbours_Å": {"Ge–S": 2.2, "Ag–S": 2.5, "Y–S": 2.71}, "neighbours": {"Ag": "6 S (2 at 2.50, 2 at 3.00 and 2 at 3.02 Å, the nearest two 168° apart) [AgS₆ octahedron, uneven bonds, angles 72 to 110°]", "Y": "6 S (4 at 2.71 and 2 at 2.86 Å) [YS₆ octahedron, angles 76 to 108°]", "Ge": "4 S at 2.20 to 2.25 Å [GeS₄ tetrahedron, angles 102 to 115°]", "S1": "1 Ge at 2.22 Å, 2 Y at 2.71 and 2.86 Å and 1 Ag at 3.00 Å", "S2": "2 Ge at 2.24 and 2.25 Å (112° apart) and 1 Ag at 3.02 Å", "S3": "1 Ge at 2.20 Å, 1 Ag at 2.50 Å and 1 Y at 2.71 Å"}, "shortest_distances_of_other_pairs_Å": {"Ge–Ge": 3.73, "Ag–Y": 3.76, "Ag–Ge": 3.92}, "lowest_mixture_of_other_formulas": [{"formula": "GeS2", "space_group": "P2_1/c", "share_of_atoms": 0.45, "formation_energy_eV_per_atom": -0.402, "structure_is_from": "the Materials Project"}, {"formula": "Ag2GeS3", "space_group": "Cc", "share_of_atoms": 0.3, "formation_energy_eV_per_atom": -0.301, "structure_is_from": "our own calculations"}, {"formula": "Y2S3", "space_group": "Ia-3", "share_of_atoms": 0.25, "formation_energy_eV_per_atom": -2.408, "structure_is_by_analogy": true}], "energy_above_that_mixture_meV_per_atom": 56}, "structure": {"cell": {"a": 12.681, "b": 11.615, "c": 6.563, "beta": 107.02}, "sites": [["Ag", "4e", 0, 0.2192, 0.25], ["Y", "4e", 0, 0.6219, 0.25], ["Ge", "8f", 0.2006, 0.0761, 0.7581], ["S", "8f", 0.1169, 0.4282, 0.1575], ["S", "8f", 0.1308, 0.07, 0.0356], ["S", "8f", 0.1374, 0.2418, 0.6096]], "relaxed_in": "r²SCAN", "before_relaxation": {"source": "a calculated one from the Alexandria database", "space_group": "C2/c", "cell": {"a": 12.81, "b": 11.737, "c": 6.681, "beta": 108.65}, "sites": [["Ag", "4e", 0, 0.2445, 0.25], ["Y", "4e", 0, 0.6265, 0.25], ["Ge", "8f", 0.1987, 0.0742, 0.7491], ["S", "8f", 0.1165, 0.4346, 0.1526], ["S", "8f", 0.1275, 0.0684, 0.0183], ["S", "8f", 0.1393, 0.2444, 0.6116]]}}, "notes_on_the_results": {"notes": ["Through its 6 S, Ag shares edges with 3 Y, and corners with 8 Ge. Through its 6 S, Y shares edges with 3 Ag and 2 Y, and corners with 6 Ge. Through its 4 S, Ge shares corners with 4 Ag, 3 Y and 2 Ge (Ge–S–Ge 112°).", "The formation energy is relative to fcc Ag, hcp Y (ferromagnetic in r²SCAN, unlike the real metal; the moments lower that metal by about 40 meV per Y atom), diamond Ge and orthorhombic S₈.", "The Y₂S₃ in the mixture lies 9 meV per atom below a measured form, which is in space group P2_1/m (COD 4030479).", "No moments survive from a start with parallel spins.", "The band gap is indirect, from the zone-boundary point k = (1, 0, 0) to Γ. The least direct gap lies at the zone-boundary point k = (1, 0, 0). Here k is in the reciprocal axes of the conventional cell."]}, "run_times": {"relaxation_and_ground_state": ["The learned potential PET-MAD, first guess at the structure, which DFT may not use (20 atoms): 12 s on 4 vCPUs (AMD EPYC).", "r²SCAN single point (20 atoms, 24 k-points, spin-polarised): 24 s on 4 vCPUs (AMD EPYC).", "r²SCAN single point (20 atoms, 90 k-points): 10 s on 16 vCPUs (AMD EPYC).", "r²SCAN relaxation (20 atoms, 24 k-points, 8 steps): 17 s on 16 vCPUs (AMD EPYC).", "r²SCAN single point with band energies, 2 runs (20 atoms, 24 k-points): 9 s (bands at 18 k-points) and 12 s (bands at 68 k-points) on 16 vCPUs (AMD EPYC).", "Together these used 15 vCPU-minutes."]}}